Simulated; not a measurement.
{"formula": "Li2Pt(OH)6", "space_group": "P2_1/c", "property": "spin–orbit splittings at the band edges", "method": {"name": "r²SCAN with spin–orbit coupling", "program": "dft", "known_error": "In our tests on 11 semiconductors with no atom heavier than tellurium, r²SCAN's split-off energies were typically 5% under the measured ones (in Carrier and Wei, arXiv:cond-mat/0403409), while its gaps are usually too narrow, and its spin splittings have had only one test against measurement (Sakano et al., arXiv:1205.3005)."}, "notes": ["The bands, and so the gap, were made self-consistent with spin–orbit coupling, with no atom moved.", "The crystal has an inversion, which with time reversal keeps every level twofold, so no band's spins are split.", "Coordinates of k are in the reciprocal axes of the conventional cell.", "The remaining notes are on the crystal's structure and ground state.", "In our tests on compounds of Rh, Ir, Pd, Pt or Au with oxygen or a halogen, the gap in r²SCAN was typically 30 to 50% narrower than HSE06's, which may itself be too wide."], "structure": {"cell": {"a": 5.061, "b": 5.336, "c": 9.85, "beta": 113.94}, "sites": [["Li", "4e", 0.4419, 0.2392, 0.8449], ["Pt", "2a", 0, 0, 0], ["O", "4e", 0.0833, 0.2513, 0.3693], ["O", "4e", 0.2375, 0.736, 0.9534], ["O", "4e", 0.383, 0.0916, 0.1639], ["H", "4e", 0.0657, 0.7391, 0.7313], ["H", "4e", 0.1409, 0.5723, 0.9334], ["H", "4e", 0.492, 0.181, 0.1164]], "relaxed_in": "r²SCAN", "starting_structure": "a guess, made by putting other elements into another crystal's structure, and relaxing or resizing it with learned potentials"}, "values": {"r²SCAN_gap_without_the_coupling_eV": 3.07, "r²SCAN_gap_with_the_coupling_eV": 3.04, "valence_top_at": "zone-boundary point k = (0, 0.5, 0.5)", "conduction_bottom_at": "zone-boundary point k = (0.5, 0.5, −0.5)", "valence_spin_splitting_meV": 0, "valence_spin_splitting_coefficient_α_eV_Å": 0, "conduction_spin_splitting_meV": 0, "conduction_spin_splitting_coefficient_α_eV_Å": 0}, "ground_state": {"method": "r²SCAN", "program": "dft", "energy_above_hull_meV_per_atom": 0, "magnetic_order": "none"}, "notes_on_the_results": {"notes": ["Without the coupling, neither edge is a threefold level that lies clear of the other bands, so no split-off energy is given."]}, "run_times": {"this_property": ["r²SCAN+SOC single point with band energies (30 atoms, 36 k-points, with a search for the band edges over many further k-points): 25 s on 16 vCPUs (Intel Xeon)."]}}